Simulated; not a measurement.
{"formula": "CaRhPtGe2", "space_group": "I-4m2", "property": "Bader charges", "method": {"name": "r²SCAN, with Bader's analysis of the density", "program": "our DFT code", "known_error": "In our tests on over 100 crystals, our DFT code's and VASP's mean charges of an element differed by 0.01 e in the median, and by about 0.3 e at most, in perchlorates, where our DFT code's match a calculation with all the electrons."}, "notes": ["A Bader charge is not an oxidation state: in a salt it's usually smaller, and in an alloy it also counts how the atoms share the space.", "Our own script averages the atoms' charges, and gives any maximum of the density on a bond between two like atoms of a non-metal or metalloid to those atoms.", "Electrons between the atoms, as in an electride, count as an atom's unless the density has a maximum there.", "The values leave out spin–orbit coupling."], "values": {"mean_charges_e": {"Ca": 1.43, "Rh": -0.5, "Pt": -0.95, "Ge": 0.01}, "mean_basin_volumes_Å3": {"Ca": 13.4, "Rh": 19.2, "Pt": 22.3, "Ge": 17.8}}, "structure": {"cell": {"a": 4.142, "c": 10.557}, "sites": [["Ca", "2a", 0, 0, 0], ["Rh", "2c", 0, 0.5, 0.25], ["Pt", "2d", 0, 0.5, 0.75], ["Ge", "4e", 0, 0, 0.379]], "relaxed_in": "r²SCAN", "starting_structure": "a calculated one from the Alexandria database"}, "ground_state": {"method": "r²SCAN", "program": "our DFT code", "energy_above_hull_meV_per_atom": 36, "magnetic_order": "none"}, "run_times": {"this_property": ["Our DFT code, r²SCAN single point with Bader charges (5 atoms, 972 k-points): 20 s on 4 vCPUs (AMD EPYC)."]}}